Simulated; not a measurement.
{"material": "amorphous Er₀.₅Sc₀.₅O₀.₉₁N₀.₃₉ on GaAs", "family": "amorphous insulators on silicon, germanium and other cubic channels", "design": {"channel": "GaAs", "host": "Sc", "guest": "Er", "share": 0.5, "nitrogen": 0.3}, "what": "one periodic stack of amorphous Er₀.₅Sc₀.₅O₀.₉₁N₀.₃₉ and GaAs(001), with two interfaces", "formula": "Er29Ga48Sc29As40N26O60", "method": "A stack is periodic, with two abrupt interfaces on GaAs(001), and has no native oxide, interlayer, hydrogen or fixed charge. Both of the channel's faces end in Ga. The insulator has just enough extra anions to take the electrons of the faces' cut bonds. The insulator was melted and quenched between the faces by the learned potential PET-MAD, with every mass set to 25 u, under restraints that keep the channel whole, its back bonds free of anions, the anions apart and the film unpolarised. Then r²SCAN relaxed it for up to about eight steps at one k-point, with the channel's inner planes held, and lined up the two sides by the potentials at their atoms. The insulator's edges are medians over 6 cells of the glass alone, which PET-MAD quenched and r²SCAN relaxed. They are from PBE0 with 1/ε∞ of exact exchange, in one snapshot of PET-MAD's zero-point and 300 K vibrations. The channel's edges are HSE06's at r²SCAN's lattice, with the valence edge raised as spin–orbit coupling raises r²SCAN's. The code is our DFT code, but for the channel's lattice and spin–orbit shift and the glass's ε∞, which are VASP's.", "check_against_measurements": {"summary": "This method failed its check, against internal photoemission from one group on 12 channels and photoemission from seven groups on silicon. Between channels, a change in the insulator's conduction edge over the channel's valence edge was 0.68 eV off (root mean square), where 0.5 was allowed and predicting no change gives 0.70. A change of insulator was 0.69 eV off for electrons, against 0.64, and 0.87 for holes, against 0.92. Without silica, both were about twice as far off as predicting no change. Against internal photoemission, the conduction edges of insulators other than silica lay 0.5 eV too low on silicon, on average, and 0.5 eV too high on germanium. Barriers for holes were 0.7 eV too high on average, and Al₂O₃'s and HfO₂'s on silicon 0.9 to 2.3 eV too high. Nine of the alloy channels weren't compared, SiGe among them. The channel's gap, which the barrier for electrons subtracts, is unchecked, as are the density, the permittivity and the bonds.", "properties": {}}, "known_limit": "Where our DFT code holds a lanthanide's 4f shell in the core, it uses pslibrary's PAW files with an added f projector. That projector was set by agreement with VASP, so a repeat in VASP isn't wholly independent.", "caveats": ["The potential feels no long-range field, and it sets where the ions near the interface end up, and so the interface's dipole. Melting eight pairs again in r²SCAN moved their mean barriers by up to 0.7 eV, and the standard errors leave that out.", "A stack has a gap if r²SCAN gives it over 0.3 eV at its one k-point. The others are averaged in, and the mean is unsound if they are the majority.", "The learned potential treated Er as Y. DFT has Er with its 4f shell in the core, so the edges leave out any 4f levels.", "By our own rule, a cell is partly crystallised if its cations' strongest Bragg peak is over half a perfect crystal's. Glassy ones have 0.15 to 0.4 of it, and some lie between.", "The hybrid's gaps of these glasses can miss those of real films by about 2 eV either way. Silica's is 9.9 eV against a measured 8.9 (Afanas'ev and Stesmans, 2000)."], "this_stack": {"electron_barrier_ev": 1.233, "hole_barrier_ev": 1.267, "r2scan_gap_at_one_k_point_ev": 1.627}, "mean_of_all_stacks": {"electron_barrier_ev": 1.32, "hole_barrier_ev": 1.184, "percent_with_a_gap": 80.0}, "partly_crystallised": false, "strongest_bragg_peak_of_the_cations": 0.413, "mean_atom_of_the_channel_faces": {"bonds_to_insulator_anions": 1.938, "bonds_to_insulator_cations": 0.0, "bonds_along_the_face": 0.0, "share_with_under_four_bonds": 0.125}, "largest_force_left_ev_angstrom": 0.066, "quench_ps": 13.8, "structure_from_learned_potential": {"lattice_angstrom": [[11.336, 0.0, 0.0], [0.0, 11.336, 0.0], [0.0, 0.0, 32.079]], "sites_fractional": [["Ga", 0.9747, 0.9824, 0.4467], ["Ga", 0.2766, 0.2569, 0.441], ["Ga", 0.0207, 0.4967, 0.4408], ["Ga", 0.2429, 0.7241, 0.4466], ["Ga", 0.478, 0.9135, 0.4628], ["Ga", 0.7914, 0.2961, 0.4436], ["Ga", 0.4971, 0.4971, 0.4506], ["Ga", 0.7741, 0.7608, 0.4384], ["As", 0.1341, 0.3658, 0.3973], ["As", 0.3943, 0.1169, 0.4014], ["As", 0.1268, 0.8754, 0.4033], ["As", 0.3775, 0.6178, 0.3999], ["As", 0.6276, 0.3803, 0.4012], ["As", 0.8738, 0.1285, 0.4023], ["As", 0.6169, 0.8702, 0.4031], ["As", 0.8895, 0.6243, 0.3962], ["Ga", 0.0, 0.2456, 0.3539], ["Ga", 0.2533, 0.005, 0.3564], ["Ga", 0.0064, 0.7566, 0.3536], ["Ga", 0.254, 0.4992, 0.3536], ["Ga", 0.5006, 0.2501, 0.3545], ["Ga", 0.7456, 0.0019, 0.3561], ["Ga", 0.4988, 0.7467, 0.3548], ["Ga", 0.7508, 0.503, 0.3541], ["As", 0.125, 0.125, 0.3092], ["As", 0.375, 0.375, 0.3092], ["As", 0.125, 0.625, 0.3092], ["As", 0.375, 0.875, 0.3092], ["As", 0.625, 0.125, 0.3092], ["As", 0.875, 0.375, 0.3092], ["As", 0.625, 0.625, 0.3092], ["As", 0.875, 0.875, 0.3092], ["Ga", 0.0, 0.0, 0.265], ["Ga", 0.25, 0.25, 0.265], ["Ga", 0.0, 0.5, 0.265], ["Ga", 0.25, 0.75, 0.265], ["Ga", 0.5, 0.0, 0.265], ["Ga", 0.75, 0.25, 0.265], ["Ga", 0.5, 0.5, 0.265], ["Ga", 0.75, 0.75, 0.265], ["As", 0.125, 0.375, 0.2209], ["As", 0.375, 0.125, 0.2209], ["As", 0.125, 0.875, 0.2209], ["As", 0.375, 0.625, 0.2209], ["As", 0.625, 0.375, 0.2209], ["As", 0.875, 0.125, 0.2209], ["As", 0.625, 0.875, 0.2209], ["As", 0.875, 0.625, 0.2209], ["Ga", 0.0, 0.25, 0.1767], ["Ga", 0.25, 0.0, 0.1767], ["Ga", 0.0, 0.75, 0.1767], ["Ga", 0.25, 0.5, 0.1767], ["Ga", 0.5, 0.25, 0.1767], ["Ga", 0.75, 0.0, 0.1767], ["Ga", 0.5, 0.75, 0.1767], ["Ga", 0.75, 0.5, 0.1767], ["As", 0.125, 0.125, 0.1325], ["As", 0.375, 0.375, 0.1325], ["As", 0.125, 0.625, 0.1325], ["As", 0.375, 0.875, 0.1325], ["As", 0.625, 0.125, 0.1325], ["As", 0.875, 0.375, 0.1325], ["As", 0.625, 0.625, 0.1325], ["As", 0.875, 0.875, 0.1325], ["Ga", 0.9987, 0.9983, 0.0874], ["Ga", 0.2511, 0.2502, 0.0864], ["Ga", 0.9996, 0.4947, 0.086], ["Ga", 0.2476, 0.7573, 0.0893], ["Ga", 0.4968, 0.0014, 0.0865], ["Ga", 0.7506, 0.2561, 0.0878], ["Ga", 0.4954, 0.5045, 0.0898], ["Ga", 0.7588, 0.7459, 0.0852], ["As", 0.1309, 0.375, 0.0399], ["As", 0.3658, 0.1186, 0.0388], ["As", 0.1216, 0.87, 0.043], ["As", 0.3717, 0.6324, 0.0456], ["As", 0.6221, 0.3899, 0.0445], ["As", 0.8762, 0.1312, 0.0431], ["As", 0.6311, 0.8847, 0.0398], ["As", 0.8732, 0.6074, 0.0382], ["Ga", 0.031, 0.2192, 0.9974], ["Ga", 0.2182, 0.0022, 0.9925], ["Ga", 0.0251, 0.7155, 0.9984], ["Ga", 0.2442, 0.5247, 0.997], ["Ga", 0.523, 0.2358, 0.0084], ["Ga", 0.723, 0.0529, 0.9966], ["Ga", 0.5332, 0.7148, 0.0071], ["Ga", 0.7077, 0.5163, 0.988], ["O", 0.9347, 0.5548, 0.8902], ["Er", 0.0628, 0.1436, 0.6586], ["Er", 0.297, 0.1104, 0.7222], ["O", 0.5943, 0.6385, 0.847], ["Er", 0.9766, 0.7008, 0.5017], ["Er", 0.7334, 0.5098, 0.8703], ["Er", 0.6349, 0.3488, 0.7574], ["O", 0.1585, 0.3729, 0.5364], ["N", 0.1063, 0.8326, 0.8814], ["N", 0.9081, 0.7048, 0.6442], ["N", 0.635, 0.6536, 0.9686], ["N", 0.1106, 0.1033, 0.9636], ["Sc", 0.904, 0.4917, 0.7745], ["O", 0.928, 0.8825, 0.712], ["O", 0.3704, 0.3742, 0.4717], ["O", 0.706, 0.2582, 0.4931], ["Er", 0.7786, 0.5638, 0.6108], ["O", 0.6308, 0.3101, 0.6917], ["Sc", 0.5119, 0.7872, 0.8663], ["O", 0.3941, 0.3461, 0.6162], ["Sc", 0.2298, 0.7588, 0.8262], ["Sc", 0.0304, 0.6983, 0.595], ["Er", 0.5527, 0.0363, 0.7907], ["Sc", 0.5662, 0.7625, 0.6214], ["N", 0.4669, 0.3884, 0.8676], ["O", 0.1623, 0.8801, 0.7829], ["Er", 0.0342, 0.2513, 0.5002], ["Er", 0.2891, 0.2362, 0.5694], ["Er", 0.9871, 0.9562, 0.9228], ["Sc", 0.1115, 0.477, 0.8388], ["O", 0.9861, 0.3663, 0.8156], ["N", 0.1392, 0.6005, 0.4725], ["O", 0.4181, 0.9621, 0.7457], ["O", 0.8815, 0.6447, 0.7347], ["O", 0.5584, 0.5193, 0.7629], ["O", 0.3124, 0.5181, 0.6956], ["Er", 0.8479, 0.0287, 0.7517], ["Sc", 0.7803, 0.2591, 0.9429], ["O", 0.8183, 0.5987, 0.8182], ["O", 0.9784, 0.1394, 0.7868], ["O", 0.389, 0.2521, 0.6931], ["N", 0.6343, 0.1767, 0.9731], ["Er", 0.7051, 0.7307, 0.7891], ["Sc", 0.2499, 0.6623, 0.6589], ["O", 0.7983, 0.0141, 0.9454], ["O", 0.4651, 0.0243, 0.6549], ["N", 0.5553, 0.5327, 0.5029], ["N", 0.3394, 0.6891, 0.7783], ["N", 0.891, 0.4183, 0.6441], ["Sc", 0.0941, 0.2817, 0.7644], ["O", 0.1781, 0.7947, 0.6237], ["N", 0.3447, 0.8188, 0.4819], ["Sc", 0.4765, 0.0138, 0.5558], ["Sc", 0.7388, 0.8414, 0.5328], ["Er", 0.5247, 0.2107, 0.6466], ["O", 0.4469, 0.8424, 0.5846], ["Sc", 0.3373, 0.4678, 0.906], ["Sc", 0.2553, 0.4946, 0.5087], ["O", 0.154, 0.2542, 0.7055], ["Sc", 0.5425, 0.912, 0.6992], ["Sc", 0.7912, 0.0098, 0.6313], ["Er", 0.5146, 0.2307, 0.4912], ["N", 0.5758, 0.5845, 0.6359], ["Er", 0.0232, 0.406, 0.5904], ["O", 0.7749, 0.6872, 0.4913], ["Sc", 0.0657, 0.8654, 0.6678], ["N", 0.1445, 0.7167, 0.7092], ["O", 0.5757, 0.8864, 0.9123], ["N", 0.1906, 0.9956, 0.6773], ["O", 0.6383, 0.7472, 0.7243], ["Er", 0.4703, 0.7155, 0.5276], ["O", 0.3514, 0.5701, 0.5524], ["O", 0.889, 0.1378, 0.6929], ["O", 0.5276, 0.0963, 0.8635], ["O", 0.8279, 0.8506, 0.8878], ["O", 0.6991, 0.4185, 0.57], ["O", 0.2267, 0.1854, 0.4915], ["N", 0.7822, 0.9966, 0.5661], ["Sc", 0.8031, 0.2936, 0.679], ["O", 0.6629, 0.7201, 0.5697], ["O", 0.2488, 0.134, 0.8764], ["O", 0.6134, 0.8757, 0.8251], ["O", 0.7537, 0.2087, 0.886], ["N", 0.5182, 0.198, 0.5586], ["O", 0.5133, 0.2323, 0.7946], ["O", 0.1249, 0.5496, 0.6294], ["Er", 0.1234, 0.0399, 0.8228], ["O", 0.9724, 0.9942, 0.6242], ["Er", 0.9937, 0.5504, 0.683], ["O", 0.435, 0.0496, 0.4942], ["O", 0.3235, 0.6442, 0.8801], ["O", 0.8723, 0.8703, 0.4678], ["Er", 0.4373, 0.5419, 0.8156], ["O", 0.5807, 0.8788, 0.51], ["O", 0.0598, 0.4608, 0.7408], ["O", 0.7267, 0.3622, 0.8257], ["N", 0.2559, 0.4358, 0.8027], ["O", 0.9667, 0.3025, 0.9492], ["O", 0.3558, 0.4534, 0.9648], ["N", 0.9081, 0.3955, 0.4704], ["Er", 0.5087, 0.469, 0.5812], ["Sc", 0.3155, 0.9277, 0.6296], ["Sc", 0.114, 0.2162, 0.9089], ["N", 0.1595, 0.3978, 0.8971], ["O", 0.9946, 0.1209, 0.8744], ["Sc", 0.8712, 0.2218, 0.8319], ["N", 0.0219, 0.8281, 0.5478], ["O", 0.289, 0.9061, 0.951], ["O", 0.0316, 0.0502, 0.4972], ["O", 0.6603, 0.005, 0.7355], ["Sc", 0.2957, 0.8207, 0.7356], ["N", 0.2954, 0.0373, 0.571], ["Sc", 0.2742, 0.357, 0.6673], ["Er", 0.5018, 0.6067, 0.7028], ["O", 0.1613, 0.2749, 0.6199], ["O", 0.7469, 0.0998, 0.812], ["N", 0.2222, 0.1643, 0.7846], ["Sc", 0.0158, 0.7679, 0.7588], ["Sc", 0.0302, 0.4776, 0.933], ["Sc", 0.9651, 0.9918, 0.559], ["N", 0.0851, 0.6444, 0.8066], ["Er", 0.7072, 0.0065, 0.876], ["Er", 0.7446, 0.8128, 0.9486], ["Er", 0.3895, 0.0146, 0.9026], ["Sc", 0.223, 0.7566, 0.9206], ["Sc", 0.2104, 0.5622, 0.7552], ["O", 0.9424, 0.2331, 0.558], ["O", 0.6846, 0.8744, 0.6541], ["O", 0.8799, 0.8395, 0.7948], ["Sc", 0.5934, 0.2636, 0.8538], ["O", 0.7442, 0.4308, 0.9394], ["O", 0.7206, 0.173, 0.6295], ["N", 0.4044, 0.7767, 0.678], ["Sc", 0.8032, 0.7664, 0.6913], ["N", 0.9295, 0.5735, 0.5578], ["O", 0.3591, 0.8774, 0.8593], ["O", 0.9341, 0.8104, 0.9643], ["Er", 0.949, 0.7277, 0.8536], ["Er", 0.7565, 0.4983, 0.5106], ["Er", 0.7397, 0.2143, 0.5621], ["O", 0.8217, 0.3708, 0.7401], ["Er", 0.2326, 0.9896, 0.507], ["Er", 0.3324, 0.2656, 0.8279], ["N", 0.1335, 0.6214, 0.9643]]}, "structure_after_r2scan": {"lattice_angstrom": [[11.336, 0.0, 0.0], [0.0, 11.336, 0.0], [0.0, 0.0, 32.079]], "sites_fractional": [["Ga", 0.9786, 0.9759, 0.4471], ["Ga", 0.2745, 0.2577, 0.4402], ["Ga", 0.0158, 0.493, 0.4422], ["Ga", 0.2384, 0.7217, 0.4483], ["Ga", 0.4795, 0.9061, 0.4652], ["Ga", 0.7859, 0.292, 0.4452], ["Ga", 0.4927, 0.4932, 0.4514], ["Ga", 0.7706, 0.755, 0.4387], ["As", 0.1316, 0.3664, 0.3973], ["As", 0.3946, 0.119, 0.401], ["As", 0.1293, 0.8734, 0.4029], ["As", 0.3741, 0.6152, 0.4008], ["As", 0.6266, 0.3795, 0.4012], ["As", 0.8735, 0.1254, 0.4038], ["As", 0.6145, 0.8668, 0.4042], ["As", 0.8872, 0.6205, 0.3961], ["Ga", 0.9979, 0.2438, 0.3547], ["Ga", 0.2545, 0.0052, 0.3567], ["Ga", 0.0053, 0.755, 0.3542], ["Ga", 0.2527, 0.4985, 0.3537], ["Ga", 0.5011, 0.2507, 0.3546], ["Ga", 0.7444, 0.0001, 0.3573], ["Ga", 0.4966, 0.7443, 0.3555], ["Ga", 0.7497, 0.5012, 0.3542], ["As", 0.125, 0.125, 0.3092], ["As", 0.375, 0.375, 0.3092], ["As", 0.125, 0.625, 0.3092], ["As", 0.375, 0.875, 0.3092], ["As", 0.625, 0.125, 0.3092], ["As", 0.875, 0.375, 0.3092], ["As", 0.625, 0.625, 0.3092], ["As", 0.875, 0.875, 0.3092], ["Ga", 0.0, 0.0, 0.265], ["Ga", 0.25, 0.25, 0.265], ["Ga", 0.0, 0.5, 0.265], ["Ga", 0.25, 0.75, 0.265], ["Ga", 0.5, 0.0, 0.265], ["Ga", 0.75, 0.25, 0.265], ["Ga", 0.5, 0.5, 0.265], ["Ga", 0.75, 0.75, 0.265], ["As", 0.125, 0.375, 0.2209], ["As", 0.375, 0.125, 0.2209], ["As", 0.125, 0.875, 0.2209], ["As", 0.375, 0.625, 0.2209], ["As", 0.625, 0.375, 0.2209], ["As", 0.875, 0.125, 0.2209], ["As", 0.625, 0.875, 0.2209], ["As", 0.875, 0.625, 0.2209], ["Ga", 0.0, 0.25, 0.1767], ["Ga", 0.25, 0.0, 0.1767], ["Ga", 0.0, 0.75, 0.1767], ["Ga", 0.25, 0.5, 0.1767], ["Ga", 0.5, 0.25, 0.1767], ["Ga", 0.75, 0.0, 0.1767], ["Ga", 0.5, 0.75, 0.1767], ["Ga", 0.75, 0.5, 0.1767], ["As", 0.125, 0.125, 0.1325], ["As", 0.375, 0.375, 0.1325], ["As", 0.125, 0.625, 0.1325], ["As", 0.375, 0.875, 0.1325], ["As", 0.625, 0.125, 0.1325], ["As", 0.875, 0.375, 0.1325], ["As", 0.625, 0.625, 0.1325], ["As", 0.875, 0.875, 0.1325], ["Ga", 0.9986, 0.9973, 0.087], ["Ga", 0.2505, 0.25, 0.0857], ["Ga", 0.9989, 0.4942, 0.0854], ["Ga", 0.2478, 0.7567, 0.0885], ["Ga", 0.4955, 0.0016, 0.0861], ["Ga", 0.7504, 0.256, 0.0872], ["Ga", 0.4945, 0.5051, 0.0891], ["Ga", 0.7576, 0.7457, 0.0845], ["As", 0.1279, 0.3727, 0.039], ["As", 0.3613, 0.1149, 0.0379], ["As", 0.1175, 0.8664, 0.042], ["As", 0.3684, 0.6298, 0.0442], ["As", 0.6208, 0.3892, 0.0436], ["As", 0.8749, 0.1289, 0.0426], ["As", 0.6301, 0.8844, 0.0394], ["As", 0.8689, 0.6048, 0.0375], ["Ga", 0.0255, 0.2161, 0.9959], ["Ga", 0.21, 0.9975, 0.9905], ["Ga", 0.0186, 0.7131, 0.9965], ["Ga", 0.2373, 0.5234, 0.9951], ["Ga", 0.5209, 0.2317, 0.009], ["Ga", 0.7225, 0.0495, 0.9958], ["Ga", 0.531, 0.7157, 0.0063], ["Ga", 0.7015, 0.5138, 0.9855], ["O", 0.9268, 0.5513, 0.8878], ["Er", 0.0498, 0.1392, 0.6591], ["Er", 0.2838, 0.1044, 0.7216], ["O", 0.5793, 0.6312, 0.8447], ["Er", 0.9587, 0.6901, 0.5028], ["Er", 0.7213, 0.5063, 0.8678], ["Er", 0.6185, 0.3427, 0.7574], ["O", 0.1494, 0.3648, 0.5372], ["N", 0.0922, 0.8267, 0.8791], ["N", 0.8795, 0.6863, 0.6443], ["N", 0.6329, 0.6541, 0.9676], ["N", 0.1025, 0.0989, 0.9616], ["Sc", 0.8908, 0.4875, 0.7737], ["O", 0.9117, 0.8763, 0.7102], ["O", 0.3664, 0.3717, 0.4727], ["O", 0.6959, 0.2576, 0.4943], ["Er", 0.7576, 0.547, 0.6122], ["O", 0.6133, 0.2963, 0.6935], ["Sc", 0.5086, 0.7833, 0.8655], ["O", 0.3802, 0.3399, 0.616], ["Sc", 0.2142, 0.7496, 0.8243], ["Sc", 0.9963, 0.6902, 0.5959], ["Er", 0.5445, 0.0306, 0.7891], ["Sc", 0.552, 0.7525, 0.6225], ["N", 0.4487, 0.3806, 0.8644], ["O", 0.1478, 0.874, 0.7818], ["Er", 0.0282, 0.2445, 0.5017], ["Er", 0.2779, 0.2311, 0.5709], ["Er", 0.9765, 0.9494, 0.9201], ["Sc", 0.0982, 0.4716, 0.8383], ["O", 0.9717, 0.361, 0.8147], ["N", 0.132, 0.6, 0.4747], ["O", 0.4059, 0.9587, 0.745], ["O", 0.8675, 0.6383, 0.7342], ["O", 0.5306, 0.5044, 0.7609], ["O", 0.2951, 0.5136, 0.6944], ["Er", 0.8361, 0.0197, 0.7512], ["Sc", 0.7722, 0.2561, 0.9413], ["O", 0.8037, 0.5965, 0.8173], ["O", 0.9657, 0.132, 0.7857], ["O", 0.3739, 0.2428, 0.6918], ["N", 0.6338, 0.1747, 0.9739], ["Er", 0.6951, 0.7299, 0.7883], ["Sc", 0.2299, 0.6558, 0.6571], ["O", 0.7912, 0.0078, 0.9439], ["O", 0.4532, 0.0198, 0.6534], ["N", 0.5506, 0.5307, 0.5032], ["N", 0.3237, 0.6814, 0.7763], ["N", 0.8759, 0.4063, 0.6438], ["Sc", 0.0847, 0.2779, 0.7644], ["O", 0.156, 0.7883, 0.6215], ["N", 0.3411, 0.8164, 0.4834], ["Sc", 0.4738, 0.008, 0.5567], ["Sc", 0.7401, 0.8283, 0.5393], ["Er", 0.5101, 0.2053, 0.6463], ["O", 0.4379, 0.8361, 0.5846], ["Sc", 0.3206, 0.459, 0.9038], ["Sc", 0.2477, 0.4894, 0.5097], ["O", 0.141, 0.2461, 0.705], ["Sc", 0.5276, 0.9065, 0.6985], ["Sc", 0.7767, 0.0085, 0.6339], ["Er", 0.5068, 0.2292, 0.4934], ["N", 0.5594, 0.5733, 0.6374], ["Er", 0.0086, 0.3986, 0.5908], ["O", 0.769, 0.6782, 0.4911], ["Sc", 0.053, 0.8642, 0.6669], ["N", 0.1281, 0.7122, 0.7077], ["O", 0.575, 0.8801, 0.911], ["N", 0.1787, 0.9907, 0.6767], ["O", 0.6211, 0.7369, 0.7248], ["Er", 0.4692, 0.7094, 0.5285], ["O", 0.3471, 0.5642, 0.5524], ["O", 0.8751, 0.1288, 0.6926], ["O", 0.5157, 0.0862, 0.8627], ["O", 0.8202, 0.8482, 0.8858], ["O", 0.6828, 0.4104, 0.5704], ["O", 0.22, 0.1837, 0.4895], ["N", 0.7636, 0.0007, 0.5684], ["Sc", 0.7862, 0.2839, 0.6799], ["O", 0.6484, 0.705, 0.5711], ["O", 0.2369, 0.1253, 0.8734], ["O", 0.6035, 0.8723, 0.8236], ["O", 0.7403, 0.2005, 0.8848], ["N", 0.5073, 0.1959, 0.56], ["O", 0.4999, 0.2222, 0.7936], ["O", 0.1027, 0.5409, 0.6298], ["Er", 0.1075, 0.0344, 0.8204], ["O", 0.9595, 0.9916, 0.6247], ["Er", 0.973, 0.5406, 0.682], ["O", 0.4356, 0.0469, 0.4943], ["O", 0.2928, 0.6255, 0.8751], ["O", 0.8814, 0.856, 0.4638], ["Er", 0.4197, 0.5362, 0.8142], ["O", 0.579, 0.8695, 0.5115], ["O", 0.0434, 0.4543, 0.7386], ["O", 0.7103, 0.3584, 0.8255], ["N", 0.2365, 0.4231, 0.7997], ["O", 0.9563, 0.2986, 0.9488], ["O", 0.3475, 0.4527, 0.9625], ["N", 0.9045, 0.3895, 0.4718], ["Er", 0.4953, 0.4614, 0.582], ["Sc", 0.3056, 0.9208, 0.6284], ["Sc", 0.1022, 0.2086, 0.9067], ["N", 0.1447, 0.3894, 0.8961], ["O", 0.982, 0.1133, 0.8724], ["Sc", 0.8588, 0.2144, 0.8307], ["N", 0.9397, 0.8158, 0.5516], ["O", 0.2776, 0.9027, 0.9483], ["O", 0.0329, 0.0383, 0.4994], ["O", 0.6507, 0.9949, 0.735], ["Sc", 0.2808, 0.816, 0.7346], ["N", 0.2887, 0.033, 0.5694], ["Sc", 0.2593, 0.3495, 0.6672], ["Er", 0.4824, 0.6015, 0.7031], ["O", 0.1475, 0.2654, 0.6197], ["O", 0.734, 0.0926, 0.8104], ["N", 0.2092, 0.1551, 0.7832], ["Sc", 0.0017, 0.7612, 0.7569], ["Sc", 0.0185, 0.4731, 0.9321], ["Sc", 0.9448, 0.9909, 0.5603], ["N", 0.0678, 0.637, 0.8044], ["Er", 0.6959, 0.003, 0.8752], ["Er", 0.7396, 0.8123, 0.9466], ["Er", 0.3721, 0.0073, 0.8994], ["Sc", 0.213, 0.7527, 0.917], ["Sc", 0.1942, 0.5537, 0.7527], ["O", 0.9301, 0.2269, 0.5574], ["O", 0.6695, 0.8675, 0.6539], ["O", 0.8641, 0.8345, 0.793], ["Sc", 0.5778, 0.2571, 0.8529], ["O", 0.736, 0.4289, 0.9363], ["O", 0.7048, 0.1713, 0.6305], ["N", 0.3897, 0.7722, 0.6764], ["Sc", 0.7854, 0.7581, 0.6916], ["N", 0.9114, 0.5575, 0.5579], ["O", 0.347, 0.8583, 0.8624], ["O", 0.9275, 0.8079, 0.9623], ["Er", 0.9357, 0.7218, 0.8518], ["Er", 0.7489, 0.4893, 0.5124], ["Er", 0.7277, 0.2103, 0.5638], ["O", 0.8029, 0.3683, 0.74], ["Er", 0.2388, 0.9958, 0.5045], ["Er", 0.3198, 0.2579, 0.8249], ["N", 0.1253, 0.6181, 0.9623]]}, "definitions": "The barrier for holes is the channel's valence edge less the insulator's, and that for electrons is the insulator's conduction edge less the channel's. By our own rule, the glass's valence edge passes over one filled level for every 20 anions, which in oxides usually puts it 0.2 to 0.7 eV under the highest, and with nitrogen can put it further. Its conduction edge passes over up to as many empty levels that are spread over fewer than ten atoms.", "run_times": ["r²SCAN and HSE06 on the channel's crystal in our DFT code (8 atoms): 46 s on 16 vCPUs (Intel Xeon).", "melt, quench and vibrations of the glass with PET-MAD, 6 runs (106 atoms): 970 to 2,035 s each on 4 vCPUs (Intel Xeon).", "r²SCAN relaxation of the glass in our DFT code, 6 runs (106 atoms): 357 to 1,225 s each on 16 vCPUs (AMD EPYC, Intel Xeon).", "levels of the glass in our DFT code, once with HSE06 and twice with dielectric-dependent PBE0, 6 runs (106 atoms): 338 to 876 s each on 16 vCPUs (AMD EPYC, Intel Xeon).", "melt and quench of the insulator on the channel with PET-MAD, 10 runs (232 atoms): 722 to 2,014 s each on 16 vCPUs (AMD EPYC, Intel Xeon).", "r²SCAN relaxation of the stack in our DFT code, 10 runs (232 atoms): 380 to 943 s each on 16 vCPUs (AMD EPYC, Intel Xeon)."]}